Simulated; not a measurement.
{"formula": "Sc2NpPuO8", "space_group": "Cmmm", "property": "relaxed structure and formation energy", "method": {"name": "r²SCAN", "program": "dft", "known_error": "On compounds of Pa to Cm in our tests, with or without rVV10, it missed over 50 measured formation enthalpies by 0.07 to 0.08 eV per atom and 147 volumes by 2.2% on average."}, "notes": ["A learned potential took the relaxation's first steps, and DFT finished it. No distortion of lower symmetry was looked for, except any that an order of spins or orbitals brings, so the crystal may be unstable against one.", "The hull is built from a list of measured and predicted phases of these elements, in the same method. Most of those were relaxed by a learned potential and then loosely by DFT, which in a few left the potential's cell as it was.", "In our tests the cohesive energies of 22 transition metals missed by 0.4 eV per atom on average, and a compound carries its elements' errors in proportion.", "In our tests the cohesive energies of Th to Cm missed by up to 1 eV per atom.", "The density takes Pu's mass number as 244.", "A label such as O1 counts that element's sites, in the structure's order.", "Our list of phases has no other structure of this formula, so none was compared.", "A partly filled 5f shell has several states in r²SCAN, and a calculation can end in one that is up to 0.1 eV per atom above the lowest, with another gap and another ranking of the magnetic orders.", "The moments on neptunium and plutonium are the spins alone, without the orbital moment, which opposes the spin and is usually as large or larger. The real moments on neptunium and plutonium, and their order, may be quite different, or they may vanish.", "Neptunium and plutonium have no stable isotopes, so this crystal is radioactive.", "r²SCAN can choose the wrong magnetic order, or give one to a crystal that really has none."], "caution": "Some of these results are doubtful; see the notes after them.", "values": {"formation_energy_eV_per_atom": -3.454, "energy_above_hull_meV_per_atom": 68, "cohesive_energy_eV_per_atom": 6.65, "band_gap_eV": 0.97, "gap_is_direct": true, "least_direct_gap_eV": 0.97, "density_g_per_cm3": 7.27, "volume_Å3_per_atom": 13.31, "magnetic_order": "ferromagnetic", "kind_of_order_is_decided_in_this_method": false, "net_moment_μB_per_formula_unit": 5.0, "dimensions_of_bonding": 3, "is_polar": false, "nearest_neighbours_Å": {"Np–O": 2.03, "Sc–O": 2.1, "Pu–O": 2.13}, "neighbours": {"Sc": "6 O (4 at 2.10 and 2 at 2.22 Å) [ScO₆ octahedron, angles 74 to 105°]", "Np": "6 O (2 at 2.03 and 4 at 2.09 Å) [NpO₆ octahedron, angles 80 to 100°]", "Pu": "6 O (2 at 2.13 and 4 at 2.25 Å) [PuO₆ octahedron, angles 73 to 107°]", "O1": "1 Np at 2.03 Å and 2 Sc at 2.22 Å", "O2": "2 Sc at 2.10 Å and 1 Pu at 2.13 Å", "O3": "1 Np at 2.09 Å, 1 Sc at 2.10 Å and 1 Pu at 2.25 Å"}, "shortest_distances_of_other_pairs_Å": {"Sc–Sc": 3.34, "Np–Pu": 3.42, "Sc–Pu": 3.79, "Sc–Np": 3.82}, "lowest_mixture_of_other_formulas": [{"formula": "Sc2NpO6", "space_group": "P4_2/mnm", "share_of_atoms": 0.75, "formation_energy_eV_per_atom": -3.502, "structure_is_from": "Alexandria"}, {"formula": "PuO2", "space_group": "Fm-3m", "share_of_atoms": 0.25, "formation_energy_eV_per_atom": -3.581, "structure_is_from": "the Materials Project"}], "energy_above_that_mixture_meV_per_atom": 68}, "structure": {"cell": {"a": 6.804, "b": 6.869, "c": 6.835}, "sites": [["Sc", "4k", 0, 0, 0.2554], ["Np", "2b", 0.5, 0, 0], ["Pu", "2c", 0.5, 0, 0.5], ["O", "4g", 0.2009, 0, 0], ["O", "4h", 0.1864, 0, 0.5], ["O", "8n", 0, 0.3052, 0.2349]], "relaxed_in": "r²SCAN", "before_relaxation": {"source": "a calculated one from the Alexandria database", "space_group": "Cmmm", "cell": {"a": 6.823, "b": 6.934, "c": 6.851}, "sites": [["Sc", "4k", 0, 0, 0.2529], ["Np", "2b", 0.5, 0, 0], ["Pu", "2c", 0.5, 0, 0.5], ["O", "4g", 0.1982, 0, 0], ["O", "4h", 0.1911, 0, 0.5], ["O", "8n", 0, 0.3056, 0.2406]]}}, "notes_on_the_results": {"notes": ["Through its 6 O, Sc shares edges with 2 Sc, and corners with 4 Np and 4 Pu. Through its 6 O, Np shares edges with 2 Pu, and corners with 8 Sc. Through its 6 O, Pu shares edges with 2 Np, and corners with 8 Sc.", "The formation energy is relative to hcp Sc (ferromagnetic in r²SCAN, unlike the real metal; the moments lower that metal by about 40 meV per Sc atom), α-Np, distorted δ-Pu (not its usual form, antiferromagnetic in r²SCAN, unlike the real metal) and O₂ molecules.", "The magnetic order is undecided, since the lowest states are too close to rank with confidence.", "The band gap is direct, at the zone-boundary point k = (0, 0, 0.5). Both edges of the gap belong to the majority spin. r²SCAN puts the filled 5f levels of neptunium and plutonium too high and the empty ones too low, so the real gap may be much wider than r²SCAN's, as it was by 1.5 to 2 eV in our tests of three dioxides. Here k is in the reciprocal axes of the conventional cell.", "Its bands and formation energy have no values with spin–orbit coupling, since the further runs for that didn't find the crystal's gap again, even without the coupling. In r²SCAN their gaps are 0.74 eV with it and 0.74 eV without it, on their own k-mesh."]}, "run_times": {"relaxation_and_ground_state": ["The learned potential PET-OMat, first guess at the structure, which DFT may not use (12 atoms): 11 s on 4 vCPUs (Intel Xeon).", "r²SCAN single point, 11 runs (spin-polarised): from 44 s (12 atoms, 108 k-points, light settings) to 4.0 min (12 atoms, 256 k-points) on 4 vCPUs (Intel Xeon), summing to 20 min.", "r²SCAN single point, 19 runs (spin-polarised): from 24 s (24 atoms, 90 k-points, light settings) to 4.5 min (48 atoms, 36 k-points, light settings) on 16 vCPUs (Intel Xeon), summing to 33 min.", "r²SCAN relaxation, 8 runs (spin-polarised): from 47 s (24 atoms, 54 k-points, 2 steps) to 2.4 min (24 atoms, 60 k-points, 9 steps) on 16 vCPUs, summing to 12 min.", "r²SCAN single point with band energies, 3 runs (12 atoms, 72 k-points, bands at 94 k-points, spin-polarised): 22 to 38 s each on 16 vCPUs (Intel Xeon), summing to 95 s.", "r²SCAN single point with band energies, 2 runs (12 atoms, spin-polarised): 59 s (72 k-points, bands at 31 k-points) and 90 s (32 k-points, bands at 16 k-points) on 4 vCPUs (Intel Xeon).", "r²SCAN+SOC single point with band energies, 2 runs (12 atoms, 32 k-points): 73 s (bands at 16 k-points) and 3.5 min (with a search for the band edges over many further k-points) on 16 vCPUs (Intel Xeon).", "Together these used 15 vCPU-hours."]}}